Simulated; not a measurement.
{"formula": "In(NO3)3", "space_group": "Cc", "property": "piezoelectric response", "method": {"name": "r²SCAN, from the Berry phases and stresses of strained cells, the Born charges and the vibrations at Γ, at 0 K", "program": "dft", "known_error": "In our tests of r²SCAN on three crystals like wurtzite, d₃₃ was 2 to 20% from the measured one, and a soft crystal's coefficients, or those whose electrons' and atoms' parts largely cancel, can be much further off."}, "notes": ["The coefficients are the independent ones of one domain, in Voigt's notation, with x along a and y in the plane of a and b. e is for a held strain, and d for a free crystal. Both change sign in the inverted crystal.", "The remaining notes are on the crystal's structure and ground state.", "The gap in r²SCAN is typically 20 to 30% too narrow, by our tests."], "caution": "The crystal's structure or ground state is in some doubt; see the notes after the results.", "structure": {"cell": {"a": 13.713, "b": 7.641, "c": 8.842, "beta": 122.23}, "sites": [["In", "4a", 0, 0.2292, 0], ["N", "4a", 0.0294, 0.4918, 0.7616], ["N", "4a", 0.2309, 0.162, 0.1845], ["N", "4a", 0.4321, 0.4388, 0.6996], ["O", "4a", 0.0424, 0.3321, 0.8116], ["O", "4a", 0.0559, 0.3864, 0.3635], ["O", "4a", 0.1615, 0.0593, 0.0649], ["O", "4a", 0.1908, 0.2958, 0.2156], ["O", "4a", 0.3361, 0.1312, 0.2678], ["O", "4a", 0.3648, 0.3312, 0.5858], ["O", "4a", 0.4074, 0.5103, 0.8023], ["O", "4a", 0.4879, 0.0118, 0.5952], ["O", "4a", 0.5246, 0.4723, 0.7075]], "relaxed_in": "r²SCAN", "starting_structure": "a calculated one from the Alexandria database"}, "values": {"largest_longitudinal_e_C_per_m2": 0.61, "largest_longitudinal_d_pC_per_N": 21.9, "largest_shear_d_pC_per_N": null, "size_of_hydrostatic_d_pC_per_N": null, "largest_longitudinal_g_mV_m_per_N": 364, "largest_thickness_coupling_k2_percent": 19.7, "largest_shear_thickness_coupling_k2_percent": 13.6, "largest_clamped_film_e31f_C_per_m2": 0.22, "largest_harvesting_figure_GPa": 1.0, "e_C_per_m2": {"e11": 0.25, "e12": -0.06, "e13": 0.19, "e15": 0.26, "e24": 0.15, "e26": -0.06, "e31": 0.31, "e32": 0.12, "e33": 0.17, "e35": 0.11}, "d_pC_per_N": null, "elastic_constants_GPa": {"C11": 18.8, "C12": 2.1, "C13": 10.9, "C22": 24.4, "C23": 10.0, "C33": 28.4, "C44": 15.6, "C55": 13.4, "C66": 10.4, "C15": 2.1, "C25": -8.0, "C35": -0.5, "C46": -8.0}}, "ground_state": {"method": "r²SCAN", "program": "dft", "energy_above_hull_meV_per_atom": 0, "magnetic_order": "none"}, "notes_on_the_results": {"notes": ["The longitudinal e is largest in size along (x, y, z) = (0.79, 0.00, 0.62), at +0.61 C/m². Of that, −0.12 comes from the electrons with the atoms held, and +0.73 from the atoms' shifts.", "A plate's most nearly longitudinal thickness vibration has a coupling k² of up to 19.7%, with the plate's normal along (x, y, z) = (0.87, 0.00, 0.50). Along it, the static permittivity with the cell held is 5.4, and the stiffness against stretching is 29 GPa. A shear thickness vibration's k² is up to 13.6%, with the normal along (x, y, z) = (0.73, 0.63, 0.25). Its motion is along (x, y, z) = (0.71, −0.01, 0.70), with an e of 0.35 C/m² in size and a stiffness at zero field of 17.8 GPa. The static permittivity along that normal is 4.9.", "In a film that its substrate holds in the plane, the transverse coefficient e₃₁,f, which is the charge on its faces for a stretch in the plane, is up to 0.22 C/m² in size, with the film's normal along (x, y, z) = (−0.07, 0.00, 1.00). With that normal, e₃₁,f is +0.22 C/m² for a stretch along (x, y, z) = (1.00, 0.00, 0.07), against +0.11 for one across that. Of the +0.22, −0.21 comes from the electrons with the atoms held, and +0.43 from the atoms' shifts. The harvesting figure e₃₁,f²/ε is up to 1.0 GPa, with the normal along (x, y, z) = (−0.87, 0.00, 0.49), where the film's relative permittivity is 5.2.", "The strain coefficients d are too unsure to count one by one, since together they would change by more than a quarter with C₁₁, C₂₂, … C₆₆ each 1 GPa stiffer and the vibrations stiffer by their likely error. Most of that change comes from the vibrations, the lowest of which is at 43 cm⁻¹. So stiffened, the largest shear coefficient would be 19.1 pC/N. The largest longitudinal d is less sensitive, and is 21.9 pC/N in size, with the field along (x, y, z) = (0.85, 0.00, 0.53). A plate's largest voltage coefficient g is less sensitive, and is 364 mV m/N in size, with the field along (x, y, z) = (0.87, 0.00, 0.50). The hydrostatic coefficient is too unsure to count as a result, since a small error in the forces would change it by more than a quarter.", "Those oversensitive figures came out as follows: the largest shear coefficient 26.6 pC/N and the hydrostatic coefficient 25.5 pC/N.", "The remaining notes are on the crystal's structure and ground state.", "The crystal's relaxation moved far from the starting structure."]}, "run_times": {"this_property": ["r²SCAN DFPT Γ-point phonons, permittivity and Born charges with their ground state (26 atoms, 3×3×3 k-mesh, further k-points of its own for the field's response): 82 s on 16 vCPUs (AMD EPYC).", "r²SCAN single point with Berry-phase polarisation, 9 runs (26 atoms, 4×4×4 k-mesh): 13 to 21 s each on 16 vCPUs (AMD EPYC), summing to 2.3 min.", "Together these used 59 vCPU-minutes."]}}